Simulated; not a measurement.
{"formula": "Cs4ZnP2", "space_group": "R-3m", "property": "spin–orbit splittings at the band edges", "method": {"name": "r²SCAN with spin–orbit coupling", "program": "dft", "known_error": "In our tests on 11 semiconductors with no atom heavier than tellurium, r²SCAN's split-off energies were typically 5% under the measured ones (in Carrier and Wei, arXiv:cond-mat/0403409), while its gaps are usually too narrow, and its spin splittings have had only one test against measurement (Sakano et al., arXiv:1205.3005)."}, "notes": ["The bands, and so the gap, were made self-consistent with spin–orbit coupling, with no atom moved.", "The crystal has an inversion, which with time reversal keeps every level twofold, so no band's spins are split.", "Coordinates of k are in the reciprocal axes of the conventional cell.", "The remaining notes are on the crystal's structure and ground state.", "The gap in r²SCAN+rVV10 is typically 20 to 30% too narrow, by our tests."], "structure": {"cell": {"a": 6.1, "c": 27.211}, "sites": [["Cs", "6c", 0, 0, 0.209], ["Cs", "6c", 0, 0, 0.375], ["Zn", "3a", 0, 0, 0], ["P", "6c", 0, 0, 0.0805]], "relaxed_in": "r²SCAN+rVV10", "starting_structure": "a calculated one, made by putting other elements into a structure from the Materials Project or the Crystallography Open Database and relaxing it with the learned potential PET-OMat"}, "values": {"r²SCAN_gap_without_the_coupling_eV": 1.26, "r²SCAN_gap_with_the_coupling_eV": 1.26, "valence_top_at": "zone-boundary point k = (0.5, 0, 0.5)", "conduction_bottom_at": "Γ", "valence_spin_splitting_meV": 0, "valence_spin_splitting_coefficient_α_eV_Å": 0, "conduction_spin_splitting_meV": 0, "conduction_spin_splitting_coefficient_α_eV_Å": 0}, "ground_state": {"method": "r²SCAN+rVV10", "program": "dft", "energy_above_hull_meV_per_atom": 0, "magnetic_order": "none"}, "notes_on_the_results": {"notes": ["Without the coupling, neither edge is a threefold level that lies clear of the other bands, so no split-off energy is given."]}, "run_times": {"this_property": ["r²SCAN single point, 2 runs (7 atoms): 3 s (32 k-points) and 5 s (196 k-points) on 4 vCPUs (AMD EPYC).", "r²SCAN single point with band energies, 2 runs (7 atoms, 32 k-points): 4 s (bands at 19 k-points) and 12 s (bands at 40 k-points) on 4 vCPUs.", "r²SCAN+SOC single point with band energies (7 atoms, 32 k-points, with a search for the band edges over many further k-points): 10 s on 16 vCPUs (Intel Xeon).", "Together these used 4.3 vCPU-minutes."]}}